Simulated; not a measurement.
{"formula": "TlInSnBr4", "space_group": "Cmcm", "property": "Bader charges", "method": {"name": "r²SCAN+rVV10, with Bader's analysis of the density", "program": "our DFT code", "known_error": "In our tests on over 100 crystals, our DFT code's and VASP's mean charges of an element differed by 0.01 e in the median, and by about 0.3 e at most, in perchlorates, where our DFT code's match a calculation with all the electrons."}, "notes": ["A Bader charge is not an oxidation state: in a salt it's usually smaller, and in an alloy it also counts how the atoms share the space.", "Our own script averages the atoms' charges, and gives any maximum of the density on a bond between two like atoms of a non-metal or metalloid to those atoms.", "The values leave out spin–orbit coupling.", "The remaining notes are on the crystal's structure and ground state.", "Without spin–orbit coupling, the gap in r²SCAN+rVV10 of a halide of Tl or Pb is typically about 10% too narrow.", "With spin–orbit coupling a gap in r²SCAN+rVV10 is usually too narrow, so it needn't be nearer the real one than the gap without."], "structure": {"cell": {"a": 8.075, "b": 16.119, "c": 8.116}, "sites": [["Tl", "4c", 0, 0.1217, 0.25], ["In", "4c", 0, 0.3911, 0.25], ["Sn", "4c", 0, 0.7537, 0.25], ["Br", "4c", 0, 0.5688, 0.25], ["Br", "4c", 0, 0.9303, 0.25], ["Br", "8d", 0.25, 0.25, 0]], "relaxed_in": "r²SCAN+rVV10", "starting_structure": "a calculated one from the Alexandria database"}, "values": {"mean_charges_e": {"Tl": 0.74, "In": 0.76, "Sn": 1.18, "Br": -0.67}, "mean_basin_volumes_Å3": {"Tl": 36.1, "In": 36.1, "Sn": 21.4, "Br": 40.4}}, "ground_state": {"method": "r²SCAN+rVV10", "program": "our DFT code", "energy_above_hull_meV_per_atom": 123, "magnetic_order": "none"}, "notes_on_the_results": {"notes": ["The basins leave out 3% of the cell, where the density is under 0.001 electrons per bohr³."]}, "run_times": {"this_property": ["Our DFT code, r²SCAN+rVV10 single point with Bader charges (14 atoms, 90 k-points): 31 s on 16 vCPUs (Intel Xeon)."]}}